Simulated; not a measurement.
{"formula": "BaCuP2O7", "space_group": "P-1", "property": "band gap", "method": {"name": "HSE06, without phonons or spin–orbit coupling", "program": "dft", "known_error": "In our tests on nine magnetic oxides of copper, HSE06's gap was always wider than the measured one, by 1.4 eV on average."}, "notes": ["Whether the gap is direct is judged in the zone of the magnetic cell, which is twice as large as the crystal's primitive cell and folds its bands.", "Excitations within a partly filled d shell can absorb light far below this gap.", "The remaining notes are on the crystal's structure and ground state.", "r²SCAN can choose the wrong magnetic order, or give one to a crystal that really has none."], "caution": "The crystal's structure or ground state is in some doubt; see the notes after the results.", "structure": {"cell": {"a": 5.225, "b": 7.424, "c": 7.598, "alpha": 76.93, "beta": 91.38, "gamma": 84.25}, "sites": [["Ba", "2i", 0.3056, 0.2764, 0.0732], ["Cu", "2i", 0.3197, 0.1442, 0.5982], ["P", "2i", 0.2115, 0.6885, 0.5981], ["P", "2i", 0.1894, 0.7661, 0.217], ["O", "2i", -0.0719, 0.8811, 0.2111], ["O", "2i", -0.0632, 0.781, 0.6012], ["O", "2i", 0.2818, 0.5234, 0.75], ["O", "2i", 0.2261, 0.6205, 0.4103], ["O", "2i", 0.2015, 0.6563, 0.0726], ["O", "2i", 0.4128, 0.888, 0.2051], ["O", "2i", 0.4091, 0.8325, 0.5837]], "relaxed_in": "r²SCAN", "starting_structure": "a calculated one from the Open Quantum Materials Database"}, "values": {"band_gap_eV": 4.32, "gap_type": "indirect", "least_direct_gap_eV": 4.36, "sizes_of_the_largest_moments_within_atomic_spheres_μB": {"Cu": 0.79}}, "ground_state": {"method": "r²SCAN", "program": "dft", "energy_above_hull_meV_per_atom": 0, "band_gap_eV": 1.83, "magnetic_order": "antiferromagnetic"}, "notes_on_the_results": {"notes": ["The remaining notes are on the crystal's structure and ground state.", "The crystal's relaxation moved far from the starting structure."]}, "run_times": {"this_property": ["HSE06 single point with band energies (44 atoms, 12 k-points, bands at 8 k-points, spin-polarised): 58 s on 32 vCPUs (AMD EPYC)."]}}